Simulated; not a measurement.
{"series": "Ge adatoms on faces of Pd", "what_changes": "the face", "about": "These values are gathered from the members' own records, and the series may have further members that aren't given here. A pair of members is compared in the methods that have both. The methods disagree on it if two put it in opposite orders, each by more than any stated margin, and it's otherwise too close to tell if one is within that margin. Signs are counted likewise. A percentage is null where the mean size is within the margin. Agreement between methods doesn't show that they're right.", "quantities": [{"quantity": "barrier for hopping, in the easiest direction, in eV", "methods_and_checks": ["Plane-wave PAW in the DFT code. Sites and paths were searched on a learned potential that was corrected to each member's first method, and were converged in every semilocal one, while any hybrid's values are single points. A barrier for hopping is the highest saddle on the lowest route that was found from the adatom's lowest site to a copy of it, less that site's energy. On flat faces, mostly of metals, r²SCAN+rVV10's barriers have a median error of 26% against 87 measurements, which misses our mark of 20%."], "members": [{"member": "Pd(100)", "note": "Its own record lists a doubt.", "PBEsol": 1.211, "r²SCAN+rVV10": 1.204, "RPBE": 1.07}, {"member": "Pd(111)", "note": "Its own record lists a doubt.", "PBEsol": 0.217, "r²SCAN+rVV10": 0.223, "RPBE": 0.198}], "agreement": {"margin": 0.02, "all methods": {"on_each_member's_sign": {"agree": 2, "disagree": 0}, "on_each_pair's_order": {"agree": 1, "disagree": 0}}, "r²SCAN+rVV10 against PBEsol": {"on_each_member's_sign": {"agree": 2, "disagree": 0}, "on_each_pair's_order": {"agree": 1, "disagree": 0}, "mean_difference": -0.0005, "mean_absolute_difference_as_percent_of_the_mean_size": 0.9, "mean_absolute_difference_in_changes_between_members_as_percent_of_their_mean_size": 1.3}, "RPBE against PBEsol": {"on_each_member's_sign": {"agree": 2, "disagree": 0}, "on_each_pair's_order": {"agree": 1, "disagree": 0}, "mean_difference": -0.08, "mean_absolute_difference_as_percent_of_the_mean_size": 11.2, "mean_absolute_difference_in_changes_between_members_as_percent_of_their_mean_size": 12.3}}}, {"quantity": "adsorption energy, in eV", "methods_and_checks": ["Plane-wave PAW in the DFT code. Sites and paths were searched on a learned potential that was corrected to each member's first method, and were converged in every semilocal one, while any hybrid's values are single points. An adsorption energy is from the clean slab and the free atom, and is negative where the atom binds. Against 26 measured adsorption energies of metal atoms, nearly all on metals, r²SCAN+rVV10's median error is 26% (0.53 eV; always guessing the measured median gives 15%), and it binds too strongly in 21. That misses our mark of 10%."], "members": [{"member": "Pd(100)", "note": "Its own record lists a doubt.", "PBEsol": -6.42, "r²SCAN+rVV10": -6.18, "RPBE": -5.274}, {"member": "Pd(111)", "note": "Its own record lists a doubt.", "PBEsol": -5.775, "r²SCAN+rVV10": -5.512, "RPBE": -4.716}], "agreement": {"margin": 0.02, "all methods": {"on_each_member's_sign": {"agree": 2, "disagree": 0}, "on_each_pair's_order": {"agree": 1, "disagree": 0}}, "r²SCAN+rVV10 against PBEsol": {"on_each_member's_sign": {"agree": 2, "disagree": 0}, "on_each_pair's_order": {"agree": 1, "disagree": 0}, "mean_difference": 0.252, "mean_absolute_difference_as_percent_of_the_mean_size": 4.1, "mean_absolute_difference_in_changes_between_members_as_percent_of_their_mean_size": 3.6}, "RPBE against PBEsol": {"on_each_member's_sign": {"agree": 2, "disagree": 0}, "on_each_pair's_order": {"agree": 1, "disagree": 0}, "mean_difference": 1.1, "mean_absolute_difference_as_percent_of_the_mean_size": 18.1, "mean_absolute_difference_in_changes_between_members_as_percent_of_their_mean_size": 13.5}}}]}